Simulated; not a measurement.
{"material": "amorphous Lu₂O₃ on monolayer WSe₂", "family": "amorphous insulators on monolayer channels", "design": {"channel": "WSe2", "host": "Lu", "guest": null, "share": 0.2, "nitrogen": 0}, "what": "one periodic stack of amorphous Lu₂O₃ and monolayer WSe₂, with two interfaces", "formula": "Lu48W12H8O76Se24", "method": "A stack is periodic, with one perfect trigonal prismatic sheet of 12 formula units between the two faces of a film of the insulator. The film was melted and quenched alone by the learned potential PET-MAD, with every mass set to 25 u, and four hydrogens on each face, which extra anions balance (two H₂O in an oxide). Restraints kept it within 21 Å, the anions apart, and each hydrogen on an anion near its face. That potential, with D3's dispersion, laid the sheet on the film and set the stack's height. Then r²SCAN+rVV10 relaxed its atoms for up to about eight steps at Γ, and r²SCAN at one other k-point lined up the sheet and the film's middle by the potentials at their atoms. The insulator's edges are medians over 6 cells of the glass alone, which PET-MAD quenched and r²SCAN relaxed. They are from PBE0 with 1/ε∞ of exact exchange, in one snapshot of PET-MAD's zero-point and 300 K vibrations. The sheet is cut from the 2H crystal, as r²SCAN+rVV10 relaxes that. Its edges are the free sheet's in HSE06, each moved as spin–orbit coupling moves r²SCAN's. The code is our DFT code, but for the crystal, the spin–orbit shifts and the glass's ε∞, which are VASP's.", "check_against_measurements": {"summary": "This method failed its check, against 20 barriers for holes by photoemission on MoS₂ and WS₂ of one or more layers. A change of insulator was 1.31 eV off (root mean square), where 0.5 was allowed and predicting no change gives 1.28. The values were 1.0 eV off, and the worst, one each of TiO₂ and ZnO, 2.5 eV. Three changes of channel on silica were 0.95 eV off, against 0.57. Six conduction edges by internal photoemission were from 0.4 eV too low to 1.4 eV too high. These figures are from before hydrogen was tethered to the anions in the melt. The channel's gap, which the barrier for electrons subtracts, is unchecked, as are the density, the permittivity and the bonds.", "properties": {}}, "caveats": ["The barriers rest on the dipoles of the film's faces, which the potential and the assumed amount of hydrogen set, and the standard errors leave that out. The potential feels no long-range field, and nothing keeps a film unpolarised. So a stack's barriers are for the film's middle, between faces whose own can differ by 2 eV. An insulator that is grown on a sheet may meet it quite differently, and its screening of the sheet's gap isn't included.", "A stack has a gap if r²SCAN gives it over 0.3 eV at its one k-point. The others are averaged in, and the mean is unsound if they are the majority.", "By our own rule, a cell is partly crystallised if its cations' strongest Bragg peak is over half a perfect crystal's. Glassy ones have 0.15 to 0.4 of it, and some lie between.", "The hybrid's gaps of these glasses can miss those of real films by about 2 eV either way. Silica's is 9.9 eV against a measured 8.9 (Afanas'ev and Stesmans, 2000).", "The quick quench leaves defects in some films, such as molecules of water, or silicon with under four anions."], "this_stack": {"electron_barrier_ev": 2.679, "hole_barrier_ev": 1.053, "r2scan_gap_at_one_k_point_ev": 1.654}, "mean_of_all_stacks": {"electron_barrier_ev": 2.285, "hole_barrier_ev": 1.447, "percent_with_a_gap": 100.0}, "partly_crystallised": false, "strongest_bragg_peak_of_the_cations": 0.39, "closest_pair_across_without_hydrogen": {"atoms": "Se–Lu", "angstrom": 2.97}, "hydrogens_on_no_anion": 0, "oxygens_with_two_or_more_hydrogens": 0, "quench_ps": 15.0, "structure_from_learned_potential": {"lattice_angstrom": [[11.424, 0.0, 0.0], [-5.712, 9.894, 0.0], [0.0, 0.0, 24.351]], "sites_fractional": [["W", 0.172, 0.6734, 0.0685], ["Se", 0.8379, 0.3389, 0.0005], ["Se", 0.8369, 0.3388, 0.1367], ["W", 0.3379, 0.0061, 0.0686], ["Se", 0.0029, 0.6704, 0.0009], ["Se", 0.0039, 0.6732, 0.1355], ["W", 0.1713, 0.1747, 0.0692], ["Se", 0.8344, 0.8367, 0.0016], ["Se", 0.8381, 0.839, 0.1373], ["W", 0.3396, 0.506, 0.0704], ["Se", 0.0039, 0.1729, 0.001], ["Se", 0.0035, 0.172, 0.1375], ["W", 0.5035, 0.8377, 0.0694], ["Se", 0.1729, 0.5051, 0.0028], ["Se", 0.1698, 0.506, 0.1376], ["W", 0.504, 0.3392, 0.0694], ["Se", 0.171, 0.0079, 0.0009], ["Se", 0.171, 0.0071, 0.1359], ["W", 0.6692, 0.6705, 0.07], ["Se", 0.3381, 0.3402, 0.0011], ["Se", 0.3378, 0.3385, 0.1383], ["W", 0.8372, 0.0056, 0.0693], ["Se", 0.5036, 0.6711, 0.0014], ["Se", 0.5048, 0.6731, 0.1387], ["W", 0.6702, 0.172, 0.0685], ["Se", 0.338, 0.8389, 0.0005], ["Se", 0.3366, 0.8394, 0.1374], ["W", 0.8353, 0.5039, 0.069], ["Se", 0.5042, 0.173, 0.0005], ["Se", 0.5034, 0.1716, 0.1369], ["W", 0.0041, 0.8401, 0.0683], ["Se", 0.6698, 0.505, 0.0008], ["Se", 0.6705, 0.5044, 0.1382], ["W", 0.003, 0.338, 0.0695], ["Se", 0.6704, 0.004, 0.0005], ["Se", 0.6703, 0.0057, 0.1373], ["Lu", 0.7295, 0.9049, 0.8637], ["O", 0.3835, 0.1055, 0.3003], ["O", 0.8764, 0.9292, 0.5569], ["O", 0.2041, 0.5384, 0.2773], ["O", 0.3711, 0.7291, 0.6337], ["O", 0.0428, 0.9257, 0.3538], ["O", 0.1869, 0.846, 0.6609], ["Lu", 0.0962, 0.3595, 0.3235], ["Lu", 0.4693, 0.4121, 0.6044], ["O", 0.9595, 0.2055, 0.6798], ["Lu", 0.1543, 0.4018, 0.5364], ["Lu", 0.4712, 0.0514, 0.7885], ["Lu", 0.104, 0.06, 0.5477], ["O", 0.0426, 0.202, 0.5742], ["O", 0.7876, 0.8035, 0.2811], ["O", 0.3234, 0.2107, 0.5712], ["O", 0.999, 0.5344, 0.7781], ["O", 0.8727, 0.6299, 0.5798], ["O", 0.3035, 0.0986, 0.4129], ["Lu", 0.7406, 0.7145, 0.5551], ["Lu", 0.3618, 0.5612, 0.6761], ["O", 0.4743, 0.1224, 0.4994], ["O", 0.6175, 0.4674, 0.3211], ["Lu", 0.7645, 0.4053, 0.3021], ["Lu", 0.7993, 0.3746, 0.7906], ["O", 0.8265, 0.5173, 0.8598], ["Lu", 0.1241, 0.4269, 0.7983], ["O", 0.2705, 0.4299, 0.606], ["Lu", 0.3102, 0.038, 0.6211], ["O", 0.7825, 0.8371, 0.4025], ["Lu", 0.8367, 0.0624, 0.6111], ["O", 0.7949, 0.2263, 0.5917], ["Lu", 0.3329, 0.4725, 0.4251], ["O", 0.631, 0.4106, 0.6411], ["O", 0.0551, 0.5041, 0.5688], ["O", 0.8063, 0.9249, 0.7859], ["O", 0.3325, 0.5609, 0.5011], ["O", 0.3856, 0.8867, 0.3895], ["Lu", 0.086, 0.703, 0.5904], ["Lu", 0.1458, 0.6734, 0.2453], ["O", 0.3201, 0.0862, 0.8268], ["O", 0.7071, 0.0613, 0.4683], ["O", 0.7237, 0.9424, 0.6821], ["Lu", 0.8291, 0.9697, 0.4735], ["O", 0.857, 0.3966, 0.4556], ["O", 0.5621, 0.6317, 0.6073], ["Lu", 0.5487, 0.8612, 0.4286], ["Lu", 0.6101, 0.0839, 0.5436], ["Lu", 0.1566, 0.2444, 0.6549], ["O", 0.5096, 0.0745, 0.6222], ["O", 0.9076, 0.2665, 0.7995], ["Lu", 0.8092, 0.5672, 0.6762], ["O", 0.6259, 0.9313, 0.5861], ["Lu", 0.4446, 0.7569, 0.8062], ["O", 0.787, 0.6408, 0.4758], ["O", 0.8732, 0.7834, 0.6725], ["O", 0.3927, 0.8555, 0.7434], ["Lu", 0.9578, 0.7946, 0.43], ["O", 0.939, 0.1368, 0.399], ["O", 0.6809, 0.217, 0.2533], ["Lu", 0.8219, 0.1014, 0.746], ["O", 0.4781, 0.6655, 0.3835], ["O", 0.3784, 0.1083, 0.7073], ["O", 0.9486, 0.976, 0.8821], ["O", 0.5754, 0.9552, 0.8386], ["O", 0.3616, 0.3576, 0.6884], ["O", 0.9774, 0.1561, 0.2831], ["O", 0.5711, 0.2841, 0.7777], ["Lu", 0.3065, 0.9288, 0.4713], ["O", 0.1917, 0.9141, 0.5489], ["O", 0.9225, 0.5724, 0.255], ["O", 0.5064, 0.6646, 0.7425], ["O", 0.6679, 0.0004, 0.3524], ["O", 0.637, 0.7811, 0.4952], ["O", 0.1258, 0.8621, 0.2536], ["O", 0.8615, 0.6229, 0.3705], ["Lu", 0.7834, 0.4731, 0.5188], ["O", 0.5818, 0.4225, 0.531], ["Lu", 0.9601, 0.3902, 0.6473], ["O", 0.218, 0.2755, 0.4749], ["O", 0.0575, 0.4616, 0.8815], ["Lu", 0.4515, 0.2797, 0.3509], ["Lu", 0.7236, 0.7783, 0.7231], ["Lu", 0.1338, 0.1351, 0.405], ["O", 0.5858, 0.7026, 0.8509], ["Lu", 0.0533, 0.6404, 0.8523], ["Lu", 0.3198, 0.692, 0.3404], ["Lu", 0.525, 0.9203, 0.6679], ["O", 0.1084, 0.7471, 0.4478], ["O", 0.8048, 0.374, 0.7025], ["Lu", 0.535, 0.0477, 0.3038], ["Lu", 0.7813, 0.2165, 0.4043], ["O", 0.168, 0.4883, 0.7102], ["Lu", 0.5413, 0.5338, 0.8015], ["O", 0.6366, 0.0979, 0.7303], ["O", 0.1215, 0.0498, 0.637], ["O", 0.1236, 0.7041, 0.3324], ["Lu", 0.4156, 0.2642, 0.4883], ["Lu", 0.6567, 0.604, 0.3923], ["Lu", 0.8384, 0.9808, 0.3357], ["Lu", 0.1674, 0.6955, 0.7283], ["O", 0.252, 0.3131, 0.355], ["Lu", 0.0664, 0.9129, 0.7035], ["Lu", 0.5942, 0.2379, 0.6856], ["Lu", 0.24, 0.9295, 0.3386], ["Lu", 0.0137, 0.5547, 0.4023], ["O", 0.4375, 0.8643, 0.5012], ["Lu", 0.9338, 0.7396, 0.2972], ["O", 0.1221, 0.0888, 0.7559], ["O", 0.1768, 0.5106, 0.3923], ["Lu", 0.3355, 0.2314, 0.7638], ["O", 0.0275, 0.9855, 0.4678], ["O", 0.0104, 0.5972, 0.6656], ["O", 0.2377, 0.6512, 0.8152], ["O", 0.1355, 0.8372, 0.8915], ["O", 0.325, 0.4041, 0.8032], ["Lu", 0.4653, 0.7285, 0.5541], ["Lu", 0.1119, 0.9692, 0.8311], ["O", 0.6234, 0.2321, 0.3602], ["O", 0.9165, 0.3749, 0.3447], ["O", 0.4917, 0.4174, 0.4226], ["O", 0.7061, 0.5864, 0.7485], ["O", 0.3619, 0.843, 0.2788], ["O", 0.082, 0.8084, 0.7773], ["H", 0.7054, 0.2168, 0.2155], ["H", 0.716, 0.7606, 0.2547], ["H", 0.1559, 0.9353, 0.2278], ["H", 0.9866, 0.1461, 0.2443], ["H", 0.1032, 0.4595, 0.9143], ["H", 0.975, 0.9909, 0.9201], ["H", 0.2157, 0.8796, 0.9136], ["H", 0.786, 0.491, 0.8955]]}, "structure_after_r2scan": {"lattice_angstrom": [[11.424, 0.0, 0.0], [-5.712, 9.894, 0.0], [0.0, 0.0, 24.351]], "sites_fractional": [["W", 0.1899, 0.6634, 0.0667], ["Se", 0.8551, 0.3288, 0.9985], ["Se", 0.8552, 0.3283, 0.1368], ["W", 0.3552, 0.9961, 0.0659], ["Se", 0.0192, 0.659, 0.9991], ["Se", 0.022, 0.6637, 0.134], ["W", 0.1899, 0.1644, 0.0668], ["Se", 0.852, 0.8266, 0.9993], ["Se", 0.8575, 0.8298, 0.1368], ["W", 0.3576, 0.4964, 0.0691], ["Se", 0.0211, 0.1631, 0.999], ["Se", 0.0227, 0.1628, 0.1354], ["W", 0.5217, 0.8288, 0.0681], ["Se", 0.1921, 0.496, 0.001], ["Se", 0.1882, 0.4962, 0.1365], ["W", 0.5212, 0.3283, 0.0678], ["Se", 0.1882, 0.9977, 0.9976], ["Se", 0.1898, 0.9976, 0.1342], ["W", 0.6886, 0.6621, 0.069], ["Se", 0.357, 0.3316, 0.9988], ["Se", 0.3552, 0.3278, 0.137], ["W", 0.8548, 0.9947, 0.0677], ["Se", 0.5228, 0.6623, 0.0], ["Se", 0.5229, 0.6637, 0.1379], ["W", 0.6886, 0.1628, 0.0676], ["Se", 0.3567, 0.8286, 0.9981], ["Se", 0.3546, 0.8308, 0.1357], ["W", 0.8535, 0.4929, 0.0681], ["Se", 0.5232, 0.1638, 0.9981], ["Se", 0.5199, 0.1604, 0.1357], ["W", 0.0221, 0.8305, 0.0664], ["Se", 0.6881, 0.4958, 0.9998], ["Se", 0.6877, 0.4936, 0.1373], ["W", 0.021, 0.3295, 0.0676], ["Se", 0.6883, 0.995, 0.9992], ["Se", 0.6888, 0.9961, 0.1365], ["Lu", 0.7428, 0.8602, 0.8469], ["O", 0.3602, 0.1027, 0.3023], ["O", 0.868, 0.9424, 0.5636], ["O", 0.1859, 0.5431, 0.2758], ["O", 0.3393, 0.7476, 0.6244], ["O", 0.0232, 0.9455, 0.3533], ["O", 0.1654, 0.8568, 0.6716], ["Lu", 0.0786, 0.363, 0.325], ["Lu", 0.4652, 0.4108, 0.6068], ["O", 0.9375, 0.1887, 0.6859], ["Lu", 0.1638, 0.4069, 0.5418], ["Lu", 0.4672, 0.0168, 0.7905], ["Lu", 0.0948, 0.0641, 0.5537], ["O", 0.0425, 0.2148, 0.5839], ["O", 0.7526, 0.7885, 0.2929], ["O", 0.3132, 0.2138, 0.5669], ["O", 0.002, 0.5202, 0.7826], ["O", 0.8871, 0.6259, 0.5857], ["O", 0.2918, 0.1114, 0.4147], ["Lu", 0.7518, 0.7263, 0.5677], ["Lu", 0.3446, 0.5897, 0.6685], ["O", 0.4814, 0.145, 0.4928], ["O", 0.5983, 0.4705, 0.3123], ["Lu", 0.7494, 0.411, 0.2974], ["Lu", 0.7989, 0.3547, 0.7894], ["O", 0.8285, 0.4802, 0.8662], ["Lu", 0.1267, 0.4068, 0.7955], ["O", 0.2841, 0.4319, 0.6124], ["Lu", 0.2962, 0.0596, 0.635], ["O", 0.7655, 0.8546, 0.4056], ["Lu", 0.8221, 0.0688, 0.6161], ["O", 0.7951, 0.2363, 0.5913], ["Lu", 0.3251, 0.4875, 0.4244], ["O", 0.6374, 0.4289, 0.6426], ["O", 0.071, 0.5094, 0.5764], ["O", 0.818, 0.8965, 0.7678], ["O", 0.3326, 0.5702, 0.5029], ["O", 0.388, 0.9038, 0.382], ["Lu", 0.1096, 0.7132, 0.5991], ["Lu", 0.1386, 0.6873, 0.2452], ["O", 0.3278, 0.0615, 0.8325], ["O", 0.7047, 0.0762, 0.4677], ["O", 0.6803, 0.9461, 0.686], ["Lu", 0.8091, 0.97, 0.4824], ["O", 0.8546, 0.4165, 0.4547], ["O", 0.5534, 0.6501, 0.6184], ["Lu", 0.5478, 0.881, 0.4226], ["Lu", 0.6102, 0.1092, 0.5439], ["Lu", 0.1514, 0.2535, 0.6645], ["O", 0.5035, 0.1056, 0.6211], ["O", 0.9158, 0.254, 0.8015], ["Lu", 0.8214, 0.574, 0.6748], ["O", 0.6091, 0.9482, 0.5863], ["Lu", 0.4421, 0.7211, 0.8044], ["O", 0.811, 0.6703, 0.489], ["O", 0.8454, 0.781, 0.6547], ["O", 0.3887, 0.8278, 0.7426], ["Lu", 0.9401, 0.811, 0.4314], ["O", 0.9441, 0.1747, 0.3891], ["O", 0.669, 0.2173, 0.251], ["Lu", 0.8037, 0.0815, 0.7524], ["O", 0.4714, 0.6802, 0.3798], ["O", 0.3968, 0.0699, 0.7192], ["O", 0.9506, 0.96, 0.8829], ["O", 0.6006, 0.9237, 0.8273], ["O", 0.3578, 0.2705, 0.68], ["O", 0.9565, 0.167, 0.2763], ["O", 0.5625, 0.3251, 0.7772], ["Lu", 0.3032, 0.9495, 0.4767], ["O", 0.1955, 0.9253, 0.5556], ["O", 0.9092, 0.5876, 0.2526], ["O", 0.4794, 0.628, 0.7361], ["O", 0.6651, 0.0196, 0.3516], ["O", 0.6373, 0.7861, 0.5031], ["O", 0.1165, 0.8775, 0.2515], ["O", 0.8475, 0.6409, 0.3703], ["Lu", 0.7828, 0.4873, 0.5211], ["O", 0.5782, 0.4374, 0.5326], ["Lu", 0.959, 0.3872, 0.6498], ["O", 0.2145, 0.2962, 0.4745], ["O", 0.0744, 0.4339, 0.8866], ["Lu", 0.4371, 0.2867, 0.3492], ["Lu", 0.6804, 0.7571, 0.7009], ["Lu", 0.1232, 0.153, 0.4081], ["O", 0.5836, 0.6641, 0.8458], ["Lu", 0.0505, 0.6029, 0.8611], ["Lu", 0.3114, 0.7004, 0.3368], ["Lu", 0.4928, 0.9342, 0.6631], ["O", 0.1166, 0.7944, 0.4337], ["O", 0.8029, 0.3801, 0.7022], ["Lu", 0.5141, 0.0471, 0.3054], ["Lu", 0.7731, 0.2335, 0.4029], ["O", 0.1565, 0.4439, 0.7055], ["Lu", 0.5449, 0.5059, 0.7885], ["O", 0.6538, 0.1439, 0.7518], ["O", 0.0994, 0.0501, 0.6448], ["O", 0.1142, 0.7169, 0.33], ["Lu", 0.4142, 0.2828, 0.4868], ["Lu", 0.638, 0.6203, 0.3758], ["Lu", 0.8369, 0.998, 0.3368], ["Lu", 0.1555, 0.7084, 0.7381], ["O", 0.2429, 0.3255, 0.3548], ["Lu", 0.018, 0.904, 0.7096], ["Lu", 0.5859, 0.256, 0.6918], ["Lu", 0.2183, 0.9367, 0.3502], ["Lu", 0.0054, 0.5733, 0.3995], ["O", 0.4313, 0.8735, 0.4952], ["Lu", 0.9272, 0.7549, 0.2961], ["O", 0.1202, 0.0704, 0.7661], ["O", 0.1685, 0.527, 0.3912], ["Lu", 0.3321, 0.2047, 0.7684], ["O", 0.0138, 0.0036, 0.4717], ["O", 0.0265, 0.5978, 0.6725], ["O", 0.2382, 0.6353, 0.819], ["O", 0.1462, 0.81, 0.8936], ["O", 0.3143, 0.3792, 0.7951], ["Lu", 0.4662, 0.7466, 0.5494], ["Lu", 0.116, 0.9499, 0.8368], ["O", 0.6111, 0.2454, 0.3582], ["O", 0.9049, 0.3952, 0.3431], ["O", 0.4897, 0.4382, 0.4181], ["O", 0.719, 0.6107, 0.7408], ["O", 0.3572, 0.8426, 0.2711], ["O", 0.0559, 0.7943, 0.7802], ["H", 0.7363, 0.2047, 0.2324], ["H", 0.6886, 0.7528, 0.2631], ["H", 0.1895, 0.9683, 0.2447], ["H", 0.9803, 0.1573, 0.2394], ["H", 0.1579, 0.4649, 0.9062], ["H", 0.9777, 0.0379, 0.9061], ["H", 0.2412, 0.8636, 0.9016], ["H", 0.7665, 0.4565, 0.8964]]}, "definitions": "The barrier for holes is the channel's valence edge less the insulator's, and that for electrons is the insulator's conduction edge less the channel's. By our own rule, the glass's valence edge passes over one filled level for every 20 anions, which in oxides usually puts it 0.2 to 0.7 eV under the highest, and with nitrogen can put it further. Its conduction edge passes over up to as many empty levels that are spread over fewer than ten atoms.", "run_times": ["r²SCAN and HSE06 on the channel in our DFT code, 2 runs (3 to 12 atoms): 24 to 45 s each on 16 vCPUs (AMD EPYC, Intel Xeon).", "melt, quench and vibrations of the glass with PET-MAD, 6 runs (100 atoms): 776 to 1,995 s each on 4 vCPUs (AMD EPYC, Intel Xeon).", "r²SCAN relaxation of the glass in our DFT code, 6 runs (100 atoms): 135 to 831 s each on 16 vCPUs (AMD EPYC).", "levels of the glass in our DFT code, once with HSE06 and twice with dielectric-dependent PBE0, 6 runs (100 atoms): 531 to 915 s each on 16 vCPUs (AMD EPYC, Intel Xeon).", "melt and quench of the film with PET-MAD, 16 runs (132 atoms): 751 to 2,851 s each on 4 vCPUs (AMD EPYC, Intel Xeon).", "relaxation of the sheet on the film with PET-MAD and D3, 16 runs (168 atoms): 379 to 707 s each on 4 vCPUs (AMD EPYC).", "r²SCAN+rVV10 relaxation of the stack in our DFT code, 16 runs (168 atoms): 121 to 255 s each on 16 vCPUs (AMD EPYC, Intel Xeon)."]}